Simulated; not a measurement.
{"formula": "Ba3Ca7Ga4", "space_group": "C2/m", "property": "magnetic ground state among collinear orders", "method": {"name": "r²SCAN", "program": "dft", "known_error": "On metals with no moment on V to Ni or in an f shell in our tests, it told rightly whether a magnet has a net moment or is an antiferromagnet in 4 of 7, gave moments to 7 of 18 that have no magnetic order, and made weak magnets' moments several times too large. Its competing phases and elements may have used any of our builds. Put on one zero, their energies agreed within 0.13 meV per atom in nine of ten, but about one magnetic run in fifty ended in another state."}, "notes": ["The moments are spins alone, and a site's is that within a sphere whose radius is about 0.4 of its atom's shortest bond.", "A label such as Ba2 counts that element's sites, in the structure's order."], "caution": "Some of these results are doubtful; see the notes after them.", "values": {"magnetic_order": "antiferromagnetic", "kind_of_order_is_decided_in_this_method": true, "net_moment_μB_per_formula_unit": 0.0, "site_moments_μB": {"Ba2": [0.03, -0.03], "Ca3": [0.04, -0.04], "Ga1": [0.09, -0.09], "Ga2": [0.18, -0.18]}, "list_of_orders": [{"order": "the ground state's order (spins opposed in all of the Ga2–Ga2 pairs at 5.18 Å, all at 5.90 Å and none at 9.24 Å)", "energy_meV_per_magnetic_atom": -3.3}, {"order": "spins opposed in none of the Ga2–Ga2 pairs at 5.18 Å, all at 5.90 Å and all at 9.24 Å", "energy_meV_per_magnetic_atom": -1.8}, {"order": "parallel spins on Ga2", "energy_meV_per_magnetic_atom": 0}, {"order": "spins opposed in all of the Ga2–Ga2 pairs at 5.18 Å, none at 5.90 Å and all at 9.24 Å", "energy_meV_per_magnetic_atom": 1.2}]}, "structure": {"cell": {"a": 19.198, "b": 5.29, "c": 12.233, "beta": 126.53}, "sites": [["Ba", "2a", 0, 0, 0], ["Ba", "4i", 0.3057, 0, 0.2915], ["Ca", "2c", 0, 0, 0.5], ["Ca", "4i", 0.1705, 0, 0.4161], ["Ca", "4i", 0.3067, 0, 0.9646], ["Ca", "4i", 0.4919, 0, 0.7261], ["Ga", "4i", 0.1066, 0, 0.8288], ["Ga", "4i", 0.3296, 0, 0.7275]], "relaxed_in": "r²SCAN", "starting_structure": "a calculated one from the Alexandria database"}, "ground_state": {"method": "r²SCAN", "program": "dft", "energy_above_hull_meV_per_atom": 58}, "notes_on_the_results": {"notes": ["By their coarse meshes of k-points, the list's energies can be several meV off.", "Spins are opposed in all of the Ga2–Ga2 pairs at 5.20 Å and in none at 5.29 Å. DFT often gives a metal weak moments that the real one lacks, so this one's may not be real.", "This is the lowest state found from 12 collinear starts. The list's distances and energies, per magnetic atom, are from rougher runs with fewer k-points, on the structure relaxed from parallel spins. With the two compared states relaxed and with the full k-points, this state lies 7.0 meV per magnetic atom below the state whose large Ga spins are parallel. The list leaves out further states, from +5.1 up. The atoms that count as magnetic here are half of the Ga."]}}